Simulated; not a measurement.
{"formula": "Na2CuAuTe2", "space_group": "P-6m2", "property": "Mössbauer parameters", "of": {"nucleus": "197Au"}, "method": {"name": "r²SCAN+rVV10", "program": "dft", "known_error": "Those of linear gold(I) were 11 to 38% too small, and those of square-planar gold(III) up to 1.9 mm/s off, most of all where the measured one is near zero."}, "notes": ["Spin–orbit coupling is left out, which can move the gradients at and beside Au and Te. In our tests it moved some heavy elements' by next to nothing, and Bi's in Bi₂Se₃ by over half.", "The remaining notes are on the crystal's structure and ground state.", "The ground state's two gaps alone don't show whether spin–orbit coupling has inverted the bands.", "r²SCAN+rVV10 puts Cu's and Ag's filled d levels too high, so such a compound's gap is typically 0.6 to 1.1 eV too narrow, and can close."], "values": {"sites": {"Au": {"isomer_shift_mm_per_s": null, "quadrupole_splitting_mm_per_s": 4.2, "Vzz_1e21_V_per_m2": 39.6, "asymmetry": 0, "Vzz_axis": "along c"}}}, "structure": {"cell": {"a": 4.543, "c": 8.291}, "sites": [["Na", "2g", 0, 0, 0.2481], ["Cu", "1c", "1/3", "2/3", 0], ["Au", "1f", "2/3", "1/3", 0.5], ["Te", "1d", "1/3", "2/3", 0.5], ["Te", "1e", "2/3", "1/3", 0]], "relaxed_in": "r²SCAN+rVV10", "starting_structure": "a calculated one from the Open Quantum Materials Database"}, "ground_state": {"method": "r²SCAN+rVV10", "program": "dft", "energy_above_hull_meV_per_atom": 51, "magnetic_order": "none"}, "notes_on_the_results": {"notes": ["The parameters are for atoms at rest. Velocities are for the γ ray of 77.3 keV. The splitting has the sign of eQVzz, for the ground level's tabulated quadrupole moment Q of +547 mb (Stone, IAEA, INDC(NDS)-0833, 2021).", "At Au the isomer shift comes out as +1.86 mm/s.", "By Löwdin's projections in the DFT code, Au's d orbitals hold 9.79 electrons, and dxy + dx²−y² − (dxz + dyz)/2 − dz² is −0.06, with z along the axis of Vzz. These counts move charge from anions to cations, so they compare only between sites with like neighbours, and to about 0.03 electron. A positive imbalance makes Vzz more positive, but uneven p orbitals, which aren't counted, often outweigh it.", "The isomer shift is against a source in Pt, from the density at the nucleus by a straight line that is fitted to the measured shifts of 12 sites. It misses those by nearly a fifth of their range, so the shift isn't given as a value."]}, "run_times": {"this_property": ["r²SCAN+rVV10 single point with electric field gradients (6 atoms, 3,240 k-points): 66 s on 4 vCPUs (Intel Xeon).", "r²SCAN+rVV10 single point with electric field gradients on a coarser k-mesh as a check (6 atoms, 1,568 k-points): 28 s on 4 vCPUs (Intel Xeon).", "r²SCAN+rVV10 single point (6 atoms, 726 k-points): 33 s on 4 vCPUs (Intel Xeon).", "Together these used 8.5 vCPU-minutes."]}}